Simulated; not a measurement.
{"formula": "SrCaMnRuO6", "space_group": "P2_1", "property": "orbital make-up of the electronic states", "method": {"name": "r²SCAN+U (U = 1.7 eV on Mn), with Löwdin's projections of the states", "program": "our DFT code", "known_error": "In our tests on eleven compounds of Cr to Ni, VASP's U, which acts on other orbitals than our DFT code's, gave the d states 1 to 9 points more of the valence edge, in one made the lowest empty state another band's, and moved the d states' centre up by up to 0.4 eV and the anion's p down by up to 0.6 in the five where those were compared, while another choice of orbitals often changes a share by 10 to 60% of itself."}, "notes": ["Our DFT code projects the states on free atoms' orbitals, made orthogonal by Löwdin's method, and our own script averages over energy, so counts and shares are approximate.", "A shell's centre is the mean energy of the middle 80% of its filled states, over all its element's atoms, and its marks are the means around their 10% and 90% points. Its count includes its share of the bonds, so a formally empty shell has one too.", "What a shell has below the lowest energy that is counted, as in the 2s bands of N, O and F, is left out, so its count can be short.", "Energies are from the Fermi level, and states are counted down to −12 eV. A shell may have gaps between its marks, so its centre is a mean and needn't be a level. Weight in a distant band can pull a mark far out, and the centre too.", "The U lowers the filled states of the shell that it acts on and raises the empty ones, so these figures depend on its size.", "Densities of states are of both spins, and are converged to about 5%, except beside narrow peaks and in dips. Those at the Fermi level are averaged over about 0.1 eV, so beside a steep edge they take in its tail.", "The rest of the states lies in shells that aren't named, such as most elements' outer s, or in no orbital, as between the atoms. Most metals' empty p shells aren't projected on, so their neighbours' counts and shares take in part of that weight.", "The empty d shells of Sr and Ca are projected on for the shares, and not for the counts.", "The d shells of Sr and Ca are wide enough to take in part of the neighbours' states, so their weight at the Fermi level can be too high.", "The remaining notes are on the crystal's structure and ground state.", "r²SCAN+U can choose the wrong magnetic order, or give one to a crystal that really has none."], "caution": "The crystal's structure or ground state is in some doubt; see the notes after the results.", "structure": {"cell": {"a": 5.506, "b": 5.547, "c": 7.593, "beta": 90.4}, "sites": [["Sr", "2a", 0.2451, 0, 0.0001], ["Ca", "2a", 0.2582, 0.0729, 0.4997], ["Mn", "2a", 0.2481, 0.5308, 0.7462], ["Ru", "2a", 0.2483, 0.5302, 0.2548], ["O", "2a", 0.0278, 0.2425, 0.7801], ["O", "2a", 0.0401, 0.2506, 0.2209], ["O", "2a", 0.1685, 0.5085, 0.5043], ["O", "2a", 0.3104, 0.5381, 0.9966], ["O", "2a", 0.461, 0.8085, 0.2966], ["O", "2a", 0.4704, 0.8179, 0.704]], "relaxed_in": "r²SCAN+U (U = 1.7 eV on Mn)", "starting_structure": "a calculated one from the Materials Project"}, "values": {"filled_shells": {"Mn 3d": {"electrons_per_atom": 4.9, "centre_eV": -4.43, "lower_mark_eV": -6.5, "upper_mark_eV": -1.4}, "Ru 4d": {"electrons_per_atom": 5.6, "centre_eV": -4.82, "lower_mark_eV": -6.9, "upper_mark_eV": -1.0}, "O 2p": {"electrons_per_atom": 5.1, "centre_eV": -3.72, "lower_mark_eV": -6.4, "upper_mark_eV": -1.7}}, "states_at_the_fermi_level_per_eV_per_atom": 0.094, "mean_states_per_eV_per_atom_in_ranges_from_the_fermi_level": {"−1.5 to 0 eV": 0.25, "−0.3 to 0 eV": 0.079, "0 to 0.3 eV": 0.12, "0 to 1.5 eV": 0.27}, "shares_at_the_fermi_level_percent": {"O 2p": 39, "Mn 3d": 36, "Ru 4d": 18, "the rest": 6}, "states_at_the_fermi_level_per_eV_per_atom_of_its_element": {"Sr 4d": 0.005, "Ca 3d": 0.005, "Mn 3d": 0.34, "Ru 4d": 0.17, "O 2p": 0.062}}, "ground_state": {"method": "r²SCAN+U", "program": "our DFT code", "energy_above_hull_meV_per_atom": 19, "magnetic_order": "ferrimagnetic"}, "notes_on_the_results": {"notes": ["Within 1.5 eV of the Fermi level the density of states, per eV and atom and averaged over about 0.1 eV, is highest (0.58) at +0.85 eV. It stays above half of that from +0.63 to +1.28 eV. Within 1.5 eV of the Fermi level it is lowest (0.014) at the upper end of that range.", "The remaining notes are on the crystal's structure and ground state.", "The electrons with a U may settle in several states, and this is the lowest that a search found in this cell.", "The crystal comes out as a metal with its U, which suits insulators: a U favours moments, and an order of charges or orbitals that would open a gap can be missed.", "The ground state leaves out spin–orbit coupling, which is strong on Ru, and can change or remove the moments, and with them the order and any gap."]}, "run_times": {"this_property": ["Our DFT code, r²SCAN+U single point with density of states, 2 runs (20 atoms, 245 k-points, 1,296-point k-mesh for the density of states, spin-polarised): 4.7 to 7.4 min each on 16 vCPUs (AMD EPYC).", "Of these, the runs added for the analysis of the shells (methods run: r²SCAN+U) used 2.0 vCPU-hours.", "Of these, the runs added for the analysis of the Fermi level (methods run: r²SCAN+U) used 75 vCPU-minutes.", "A calculation may also rest on runs that weren't added for it."]}}